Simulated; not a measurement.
{"formula": "Ca2In5Ga", "space_group": "I4/mmm", "property": "plasma frequency and Fermi velocity", "method": {"name": "r²SCAN", "program": "The DFT code and BoltzTraP2 26.3.1", "known_error": "In our tests on 28 metals, its plasma frequencies missed the measured ones by 13% in the median and were mostly too high, most of all in the magnets Fe and FeSn, at 1.7 and 2.6 times the measured."}, "notes": ["BoltzTraP2 interpolated the bands from 4531 irreducible k-points. The sums over the Fermi surface are at 300 K, without spin–orbit coupling. The plasma frequency is Drude's, unscreened. All electrons are taken to have one mean free path λ, which isn't calculated. Correlations that make electrons heavier are left out."], "structure": {"cell": {"a": 6.518, "c": 9.34}, "sites": [["Ca", "4c", 0, 0.5, 0], ["In", "2a", 0, 0, 0], ["In", "8f", 0.25, 0.25, 0.25], ["Ga", "2b", 0, 0, 0.5]], "relaxed_in": "r²SCAN", "starting_structure": "a calculated one from the Alexandria database"}, "values": {"plasma_frequency_eV": 7.15, "rms_fermi_velocity_1e5_m_per_s": 10.7, "resistivity_times_mean_free_path_1e-16_ohm_m2": 10.8, "lowest_plasma_frequency_eV": 7.11, "highest_plasma_frequency_eV": 7.23, "resistivity_times_mean_free_path_along_best_axis_1e-16_ohm_m2": 10.4, "resistivity_times_mean_free_path_along_worst_axis_1e-16_ohm_m2": 11.0}, "ground_state": {"method": "r²SCAN", "program": "dft", "energy_above_hull_meV_per_atom": 75, "magnetic_order": "none"}, "notes_on_the_results": {"notes": ["The plasma frequency is 7.11 eV in the ab plane and 7.23 along c, with a root mean square of 7.15. On their own k-mesh, these sums have 0.42 states per eV and atom at the Fermi level.", "The resistivity times λ is 11.0 × 10⁻¹⁶ Ω m² in the ab plane and 10.4 along c, with a harmonic mean of 10.8.", "The remaining notes are on the crystal's structure and ground state.", "The crystal's relaxation began in space group I4mm with 8 atoms in the primitive cell, and ended within 0.03 Å of the higher symmetry of space group I4/mmm."]}, "run_times": {"this_property": ["r²SCAN single point with band energies, 2 runs (8 atoms, 6×6×6 k-mesh): 26 s (bands at 40 k-points) and 36 s (bands at 102 k-points) on 4 vCPUs (AMD EPYC).", "r²SCAN single point with band energies, 10 runs (8 atoms, 6×6×6 k-mesh): from 19 s (bands at 641 k-points) to 68 s (bands at 2,265 k-points) on 16 vCPUs (AMD EPYC), summing to 5.7 min.", "BoltzTraP2, band interpolation and Boltzmann transport, 5 runs (8 atoms, 5 bands): from 8 s (244 irreducible k-points) to 21 s (1,639 irreducible k-points) on 4 vCPUs (AMD EPYC), summing to 58 s.", "BoltzTraP2, band interpolation and Boltzmann transport (8 atoms, 5 bands, 4,531 irreducible k-points): 2.7 min on 32 vCPUs (AMD EPYC).", "Together these used 3.1 vCPU-hours."]}}